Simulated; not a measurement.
{"series": "Capture at the levels of N_Ge–v_Ge in germanium", "what_changes": "the charge", "about": "These values are gathered from the members' own records, and the series may have further members that aren't given here. A pair of members is compared in the methods that have both. The methods disagree on it if two put it in opposite orders, each by more than any stated margin, and it's otherwise too close to tell if one is within that margin. Signs are counted likewise. A percentage is null where the mean size is within the margin. Agreement between methods doesn't show that they're right.", "quantities": [{"quantity": "the level above the valence band, in eV", "methods_and_checks": ["DFT, in supercells of 120 to 224 sites, with the screened hybrid HSE06, r²SCAN with 1/ε∞ of exact exchange (DD-r²SCAN), the middle-range hybrid HISS and plain r²SCAN. Each has its own band edges and its own curves, along the line between the two charges' minima. A small v is a vacancy. HSE06's levels passed their lab check, missing 55 measured ones, mostly in Si, Ge and GaN, by 0.13 eV on average (10% of the gap), while HISS's and r²SCAN's failed it. HSE06's differences within a host missed by 0.14 eV, nearly their own mean size, its only three in oxides were about 0.4 eV too shallow, and no gate oxide or silicon nitride was checked."], "members": [{"member": "(0/-1)", "note": "Its own record has further notes.", "HSE06": 0.16, "DD-r²SCAN": 0.16, "HISS": 0.39}, {"member": "(-1/-2)", "note": "Its own record has further notes.", "HSE06": 0.44, "DD-r²SCAN": 0.37, "HISS": 0.58}, {"member": "(-2/-3)", "note": "Its own record has further notes.", "HSE06": 0.63, "DD-r²SCAN": 0.61, "HISS": 0.84}], "agreement": {"margin": 0.03, "all methods": {"on_each_member's_sign": {"disagree": 0}, "on_each_pair's_order": {"disagree": 0}}, "DD-r²SCAN against HSE06": {"on_each_member's_sign": {"disagree": 0}, "on_each_pair's_order": {"disagree": 0}, "mean_difference": -0.03, "mean_absolute_difference_as_percent_of_the_mean_size": 7.3, "mean_absolute_difference_in_changes_between_members_as_percent_of_their_mean_size": 14.9}, "HISS against HSE06": {"on_each_member's_sign": {"disagree": 0}, "on_each_pair's_order": {"disagree": 0}, "mean_difference": 0.193, "mean_absolute_difference_as_percent_of_the_mean_size": 47.2, "mean_absolute_difference_in_changes_between_members_as_percent_of_their_mean_size": 19.1}}}, {"quantity": "the mean of the two charges' relaxation energies, in eV", "methods_and_checks": ["DFT, in supercells of 120 to 224 sites, with the screened hybrid HSE06, r²SCAN with 1/ε∞ of exact exchange (DD-r²SCAN), the middle-range hybrid HISS and plain r²SCAN. Each has its own band edges and its own curves, along the line between the two charges' minima. A small v is a vacancy. These missed their lab check: 20 in HSE06, mostly in GaN, were too large by 0.17 eV on average (53% of their mean), as an offset and not a factor, though changes within a host were good to 28%."], "members": [{"member": "(0/-1)", "note": "Its own record has further notes."}, {"member": "(-1/-2)", "note": "Its own record has further notes."}, {"member": "(-2/-3)", "note": "Its own record has further notes."}]}, {"quantity": "the classical barrier to capturing an electron, in eV, where the level is in the gap and the curves give one under 2.5", "methods_and_checks": ["DFT, in supercells of 120 to 224 sites, with the screened hybrid HSE06, r²SCAN with 1/ε∞ of exact exchange (DD-r²SCAN), the middle-range hybrid HISS and plain r²SCAN. Each has its own band edges and its own curves, along the line between the two charges' minima. A small v is a vacancy. These missed their lab check: half of 16 in HSE06 were 0.12 to 2.3 eV where the measured activation energy is under 0.09, so a high one doesn't show that the real capture is slow."], "members": [{"member": "(0/-1)", "note": "Its own record has further notes. HSE06's is not found, as the level stops moving."}, {"member": "(-1/-2)", "note": "Its own record has further notes. HISS's rests on an extended curve."}, {"member": "(-2/-3)", "note": "Its own record has further notes.", "HSE06": 0.0, "DD-r²SCAN": 0.0, "HISS": 0.01}]}]}